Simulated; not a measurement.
{"formula": "C6H9AsO6", "space_group": "R3c", "property": "electric field gradients and quadrupole couplings", "method": {"name": "r²SCAN+rVV10", "program": "dft", "known_error": "In our tests on 74 crystals, 83 quadrupole couplings of various elements lay typically 10% from the measured ones, and within 25% four times in five, though small ones can be far off."}, "notes": ["The gradients are for atoms at rest. Vzz is the tensor's principal value of largest size. A coupling is the size of eQVzz/h, for the isotope's tabulated quadrupole moment Q (Stone, IAEA, INDC(NDS)-0833, 2021). A site's number counts its element's sites in the structure's order.", "Our tests had no ²H. Where water or a CH₃, NH₃ or NH₄ group turns, a measured coupling is an average, and can be far smaller.", "The remaining notes are on the crystal's structure and ground state.", "In a crystal of molecules, the gap in r²SCAN+rVV10 was typically 35 to 45% narrower than by G₀W₀ in our tests."], "caution": "Some of these results are doubtful; see the notes after them.", "values": {"sites": {"C1": {"Vzz_1e21_V_per_m2": 1.42, "asymmetry": 0.4}, "C2": {"Vzz_1e21_V_per_m2": 4.04, "asymmetry": 0.95}, "H1": {"Vzz_1e21_V_per_m2": 2.7, "asymmetry": 0.05, "isotope": "2H", "quadrupole_coupling_size_MHz": 0.187, "highest_NQR_line_MHz": 0.142}, "H2": {"Vzz_1e21_V_per_m2": 2.66, "asymmetry": 0.04, "isotope": "2H", "quadrupole_coupling_size_MHz": 0.184, "highest_NQR_line_MHz": 0.14}, "H3": {"Vzz_1e21_V_per_m2": 2.77, "asymmetry": 0.05, "isotope": "2H", "quadrupole_coupling_size_MHz": 0.192, "highest_NQR_line_MHz": 0.146}, "As": {"Vzz_1e21_V_per_m2": -25.7, "asymmetry": 0.0, "Vzz_axis": "along c", "isotope": "75As", "quadrupole_coupling_size_MHz": 193, "highest_NQR_line_MHz": 96.7}, "O1": {"Vzz_1e21_V_per_m2": 11.8, "asymmetry": 0.35, "isotope": "17O", "quadrupole_coupling_size_MHz": 7.33, "highest_NQR_line_MHz": 2.15}, "O2": {"Vzz_1e21_V_per_m2": -13.4, "asymmetry": 0.11, "isotope": "17O", "quadrupole_coupling_size_MHz": 8.28, "highest_NQR_line_MHz": 2.48}}}, "structure": {"cell": {"a": 12.818, "c": 9.26}, "sites": [["C", "18b", -0.0016, 0.4506, 0], ["C", "18b", 0.1047, 0.2263, 0.4089], ["H", "18b", 0.0082, 0.4687, 0.884], ["H", "18b", -0.006, 0.3639, 0.0153], ["H", "18b", 0.1975, 0.415, 0.3745], ["As", "6a", 0, 0, 0.4827], ["O", "18b", 0.0104, 0.1226, 0.3658], ["O", "18b", 0.0549, 0.2254, 0.0042]], "relaxed_in": "r²SCAN+rVV10", "starting_structure": "a measured one from the Crystallography Open Database"}, "ground_state": {"method": "r²SCAN+rVV10", "program": "dft", "energy_above_hull_meV_per_atom": 145, "magnetic_order": "none"}, "notes_on_the_results": {"notes": ["By Löwdin's projections, As's p orbital along the axis of Vzz holds 0.90 electrons, and the two across it 0.55 each on average. These counts move charge from anions to cations, so they compare only between sites with like neighbours, and to about 0.03 electron. In our tests such counts followed large changes of a gradient, but not always those of about 10%.", "Where the asymmetry is near 1, Vzz's sign and axis say little.", "The remaining notes are on the crystal's structure and ground state.", "Its volume ends 9% smaller than in the measured structure from which it began. The calculation leaves out thermal and zero-point expansion."]}, "run_times": {"this_property": ["r²SCAN+rVV10 single point with electric field gradients (44 atoms, 100 k-points): 26 s on 16 vCPUs (Intel Xeon).", "r²SCAN+rVV10 single point (44 atoms, 100 k-points): 38 s on 16 vCPUs (Intel Xeon).", "Together these used 17 vCPU-minutes."]}}